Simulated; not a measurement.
{"formula": "Li2ErYSe4", "space_group": "P2/m", "property": "effective masses", "method": {"name": "r²SCAN without spin–orbit coupling or phonons, as the bare bands' conductivity masses, averaged over each edge's carriers at 300 K", "program": "Our DFT code and BoltzTraP2 26.3.1", "known_error": "We have no test with 4f electrons in the core, and in our tests against HSE06 with spin–orbit coupling, r²SCAN's mean masses were 8% off for the electrons of 12 semiconductors and 13% off for the holes of nine, which were mostly too light."}, "notes": ["A carrier's mass is the harmonic mean over directions.", "The distance to the next band is the least at one k-point, among the states within 0.1 eV of the edge.", "Real 4f levels, which are left out, can lie within the gap, and then take the place of a band edge.", "Coordinates of k are in the reciprocal axes of the conventional cell.", "The remaining notes are on the crystal's structure and ground state.", "Er is calculated as trivalent, with its 4f electrons held in the core, so their moment and levels are left out. Its PAW file is pslibrary's, regenerated with an added f projector that was set by agreement with VASP.", "The gap in r²SCAN is usually too narrow, but the 4f levels that are left out, above all Pr's and Tb's, can really lie inside a wide gap, and make the real one narrower still."], "values": {"electron_mass_mₑ": 0.48, "electron_masses_by_direction_mₑ": {"at 7° from c": 0.43, "along b": 0.45, "at 7° from the normal to the bc plane": 0.59}, "electron_density_of_states_mass_mₑ": 0.94, "effective_density_of_conduction_states_at_300_K_per_cm3": 2.3e+19, "conduction_bottom_at": "zone-boundary point k = (0.5, 0.5, −0.5)", "distance_to_the_next_conduction_band_eV": 0.02, "hole_mass_mₑ": 0.78, "hole_masses_by_direction_mₑ": {"normal to the bc plane": 0.36, "along b": 1.8, "along c": 1.9}, "hole_density_of_states_mass_mₑ": 2.2, "effective_density_of_valence_states_at_300_K_per_cm3": 8e+19, "valence_top_at": "near k = (0, 0.05, 0)", "distance_to_the_next_valence_band_eV": 0.03}, "structure": {"cell": {"a": 6.891, "b": 4.041, "c": 7, "beta": 109.79}, "sites": [["Li", "1a", 0, 0, 0], ["Li", "1f", 0, 0.5, 0.5], ["Er", "1e", 0.5, 0.5, 0], ["Y", "1g", 0.5, 0, 0.5], ["Se", "2m", 0.2501, 0, 0.7525], ["Se", "2n", 0.2488, 0.5, 0.2472]], "relaxed_in": "r²SCAN", "starting_structure": "a calculated one from the Alexandria database"}, "ground_state": {"method": "r²SCAN", "program": "our DFT code", "energy_above_hull_meV_per_atom": 0, "magnetic_order_without_4f_moments": "none"}, "run_times": {"this_property": ["Our DFT code, r²SCAN single point with band energies, 2 runs (8 atoms, 54 k-points): 9 s (bands at 1 k-point) and 22 s (bands at 88 k-points) on 4 vCPUs (Intel Xeon).", "Our DFT code, r²SCAN single point with band energies, 4 runs (8 atoms, 54 k-points): from 10 s (bands at 282 k-points) to 18 s (bands at 320 k-points) on 16 vCPUs (Intel Xeon), summing to 48 s.", "BoltzTraP2, band interpolation and Boltzmann transport (8 atoms, 5 bands, 601 irreducible k-points): 7 s on 4 vCPUs (AMD EPYC).", "Together these used 15 vCPU-minutes."]}}